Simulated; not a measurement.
{"formula": "Ca5V3O12F", "space_group": "P-1", "property": "lattice thermal conductivity", "of": {"temperature_K": 600}, "method": {"name": "the phonons' Boltzmann equation with three-phonon, four-phonon and isotope scattering, and wave-like tunnelling between branches, on forces from r²SCAN", "program": "The DFT code, phono3py 4.13 and FourPhonon 1.3, with our own scripts for the force constants", "known_error": "In our tests near 300 K, some in PBEsol, crystals that were too anharmonic for this method or had imaginary modes came out at 0.3 to 4 times the measured value."}, "notes": ["An element's sites are numbered in the order in which the structure lists them.", "Wavevectors q are in the reciprocal axes of the conventional cell.", "The remaining notes are on the crystal's structure and ground state.", "In our tests on thirteen oxides of pentavalent V, the gap in r²SCAN was from 13% narrower than the measured one to 30% wider, and more often wider."], "caution": "Some of these results are doubtful; see the notes after them.", "values": {"conductivity_W_per_m_K": null}, "structure": {"cell": {"a": 6.992, "b": 9.619, "c": 9.676, "alpha": 119.82, "beta": 91.01, "gamma": 90.43}, "sites": [["Ca", "2i", 0.0029, 0.1609, 0.3061], ["Ca", "2i", 0.2393, 0.7348, 0.0028], ["Ca", "2i", 0.2502, 0.2591, 0.7564], ["Ca", "2i", 0.2613, 0.4971, 0.2436], ["Ca", "2i", 0.4981, 0.1613, 0.3474], ["V", "2i", 0.2386, 0.524, 0.6322], ["V", "2i", 0.2417, 0.8692, 0.3961], ["V", "2i", 0.2705, 0.1018, 0.9727], ["O", "2i", 0.0413, 0.6038, 0.7451], ["O", "2i", 0.0631, 0.1502, 0.9153], ["O", "2i", 0.0732, 0.7233, 0.2985], ["O", "2i", 0.2131, 0.9703, 0.5997], ["O", "2i", 0.2219, 0.3216, 0.5118], ["O", "2i", 0.2453, 0.9879, 0.3118], ["O", "2i", 0.2792, 0.1924, 0.176], ["O", "2i", 0.2749, 0.8955, 0.8746], ["O", "2i", 0.2748, 0.6247, 0.529], ["O", "2i", 0.4157, 0.5618, 0.7686], ["O", "2i", 0.4474, 0.1696, 0.9018], ["O", "2i", 0.452, 0.7714, 0.3664], ["F", "2i", 0.2462, 0.4919, 1.0016]], "relaxed_in": "r²SCAN", "starting_structure": "a measured one from the Crystallography Open Database"}, "ground_state": {"method": "r²SCAN", "program": "dft", "energy_above_hull_meV_per_atom": 0, "magnetic_order": "none"}, "notes_on_the_results": {"notes": ["The conductivity isn't settled, since at 600 K the calculated widths of its phonons are on average 14.2% of their frequencies, and we trust this perturbation theory only up to 8%. Without four-phonon scattering, whose calculated rates are unsure once they are so high, the mean width would be 8.4%. The fitted force constants give no imaginary phonon.", "The solution itself came to 1.02 W/(m K), as a mean over directions. That and the figures below may be far off, and count as no values. In our tests, crystals that were too anharmonic mostly came out at 0.4 to 0.9 times their measured conductivities, but CuI at 4 times. The force constants were fitted to the forces in 142 randomly displaced supercells, with Born charges found by perturbation theory with r²SCAN.", "By direction, the solution came to 1.02 W/(m K) along a, 1.01 along b and 1.04 along c, and its principal values are 0.98, 1.04 and 1.05. The lowest lies 42° from b.", "The heat capacity is 2.83 MJ/(m³ K). In displacements as large as classical thermal motion's, the cubic forces are 21% of the harmonic ones. The strongest bonds set that figure, which says little of a loosely held atom. Over all the modes, most of which carry little heat, the phonons' widths are on average 14.2% of their frequencies, and would be 8.4% without four-phonon scattering. Four-phonon collisions make 33% of the scattering of those that carry the heat.", "Half of the heat is carried by phonons below 93 cm⁻¹, and nine tenths below 426, in a spectrum that reaches 932 and whose widest gap runs from 462 to 803. Half is carried by free paths of over 0.43 nm, in modes that hold 2.8% of the heat capacity. Half is carried by phonons that are faster than 1.6 km/s, and half by those that live longer than 0.33 ps. These medians follow whichever modes still carry the heat, so more scattering can raise them.", "By frequency, in steps of 100 cm⁻¹ from zero, the shares of the heat are 52, 21, 9, 6, 3, 0, 0, 0 and 6%, with 2% above 900. By branch, counted from the lowest at each wavevector, the first 6 carry 11, 24, 6, 3, 2 and 3%, and the other 120 together 52%.", "These are the 8 modes with the largest shares of the heat on this mesh of 125 wavevectors, each with its number of equivalent wavevectors, its frequency, speed and lifetime, and their joint share: branch 2 at q = (0, 0, 1/5), ×2, 27 cm⁻¹, 3.4 km/s, 3.2 ps, 3.9%; branch 2 at q = (0, 1/5, −1/5), ×2, 27 cm⁻¹, 3.3 km/s, 2.8 ps, 3.2%; branch 2 at q = (1/5, 0, 0), ×2, 29 cm⁻¹, 3.1 km/s, 1.3 ps, 1.9%; branch 2 at q = (0, 1/5, 0), ×2, 27 cm⁻¹, 3.2 km/s, 1.7 ps, 1.8%; branch 2 at q = (1/5, 1/5, −1/5), ×2, 41 cm⁻¹, 3.2 km/s, 1.6 ps, 1.8%; branch 2 at q = (1/5, 0, −1/5), ×2, 41 cm⁻¹, 3.2 km/s, 1.6 ps, 1.8%; branch 1 at q = (0, 0, 1/5), ×2, 23 cm⁻¹, 3.0 km/s, 1.8 ps, 1.6%; branch 2 at q = (1/5, 1/5, 0), ×2, 42 cm⁻¹, 3.1 km/s, 1.4 ps, 1.5%. The modes nearest Γ also stand for the longer waves that the mesh misses, so their shares, and those of the lowest frequencies, depend on the mesh. The four-phonon rates are sampled at random, so the lifetime and share of a mode that is scattered mostly that way can be far off.", "It would be 12% higher without four-phonon scattering, the same with one isotope of each element, and the same by relaxation times, which treat every collision as resisting the flow. Tunnelling between modes gives 82% of it, or 0.84 W/(m K), which is left out of the shares of the heat above. Our own correction for the longest sound waves, which phono3py's mesh samples poorly, gives 2% of the conductivity. In grains of 100 nm, whose walls scatter every phonon, it is 1.02 W/(m K), or 100% as much. That includes 0.84 W/(m K) of tunnelling, which was calculated again with the walls' scattering added to the modes' widths. Of the heat in those grains, tunnelling aside, half is carried below 97 cm⁻¹ and nine tenths below 430, and the lowest three branches carry 39%. With tunnelling, the conductivity within such a grain is 1.01 W/(m K) along a, 1.01 along b and 1.04 along c. Tunnelling isn't calculated again for the mean values without four-phonon scattering and with one isotope of each element, but is held at 0.84 W/(m K).", "By the fitted force constants, the lowest optical mode at Γ is 45 cm⁻¹, with 59% of its kinetic energy on O (11% on O2) and 29% on Ca (18% on Ca5); and the lowest mode of the waves that double the cell, at q = (0, 1/2, 0), is 41 cm⁻¹, with 43% of its kinetic energy on O (10% on O10), 33% on Ca (11% on Ca1) and 22% on V (13% on V3). A mode can be low because its atoms are heavy, so these shares needn't show which atom is held most loosely.", "At 600 K its phonons are strongly damped. Heat then also shifts their frequencies, which is left out, and can change the value by a third or more.", "A separate calculation of its harmonic spectrum, by frozen waves, found no imaginary mode at its own wavevectors."]}, "run_times": {"this_property": ["Drawing of randomly displaced supercells: 9 s on 4 vCPUs (AMD EPYC).", "r²SCAN single point, 146 runs: from 7 s (126 atoms, 2 k-points) to 94 s (210 atoms, 4 k-points) on 16 vCPUs, summing to 73 min.", "r²SCAN DFPT permittivity and Born charges with their ground state (42 atoms, 24 k-points, further k-points of its own for the field's response): 50 s on 16 vCPUs (Intel Xeon).", "phono3py and FourPhonon, phonon Boltzmann transport with three-phonon scattering and randomly sampled four-phonon processes, after a fit of force constants to given forces (42 atoms, 125 three-phonon q-points): 71 min on 16 vCPUs (AMD EPYC).", "Together these used 39 vCPU-hours."]}}